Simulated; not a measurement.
{"formula": "ScPt2", "space_group": "Pnma", "property": "optical response and colour of a metal", "method": {"name": "r²SCAN", "program": "dft", "known_error": "In our tests on 21 metals, its reflectance near 633 nm missed the measured one by 4 percentage points in the median, but by 19 to 28 in copper, TiN and AuAl₂, and in an earlier test by 38 in VN."}, "notes": ["The spectrum is that of independent particles, without local fields or spin–orbit coupling. The free electrons' damping isn't calculated, but taken as 0.1 eV. The transitions between bands are smeared by 0.1 eV, and their lifetimes, which would smooth peaks and dips, are left out.", "A reflectance is a flat surface's at normal incidence, and the colour is that of its mirror reflection in daylight. They and ε are means over polarisations. The film is free-standing and has that mean ε, and the sunlight is AM1.5G. The sphere is far smaller than the wavelength, and a value for a range is a mean over photon energy. The dip is the lowest clear local minimum from 390 to 750 nm, and its place is only rough.", "The lowest plasmon is taken as the first energy at which ε₁ rises through zero with an ε₂ under 2, or under 5 if that zero is sharp. The strongest peak of energy loss can lie far higher. Over 8 eV ε₁ often grazes zero, so the plasmon can be many eV wide, and another zero could have counted. Its energy hasn't been tested against measurement."], "values": {"unscreened_plasma_energy_of_free_electrons_eV": 3.6, "least_unscreened_plasma_energy_over_polarisations_eV": 3.41, "polarisation_of_plasmon_and_onset": "none, as they are those of the mean ε", "lowest_plasmon_eV": 11.94, "interband_onset_eV": null, "reflectance_percent": {"450 nm": 48, "550 nm": 52, "633 nm": 55, "650 nm": 56}, "permittivity_at_633_nm": {"ε1": 0.74, "ε2": 22}, "dip_in_reflectance": {"wavelength_nm": 420, "reflectance_percent": 46}, "interband_ε2": {"0.5 eV": 49, "0.75 eV": 46, "1 eV": 30, "1.25 eV": 29, "1.5 eV": 31, "2 eV": 21, "3 eV": 16, "5 eV": 12}, "colour_CIELAB": {"L*": 77, "a*": 1, "b*": 4, "C*": 4}, "sunlight_absorbed_by_an_opaque_piece_percent": 44, "daylight_through_a_10_nm_film_percent": 22, "width_of_hyperbolic_range_eV": 0.0, "absorption_of_a_small_sphere_in_water_um2_per_um3": {"400 to 700 nm": 13, "700 to 1350 nm": 4.3}, "mean_interband_ε2_from_800_to_2500_nm": 36}, "structure": {"cell": {"a": 5.598, "b": 4.077, "c": 8.624}, "sites": [["Sc", "4c", 0.1532, 0.25, 0.104], ["Pt", "4c", 0.1058, 0.25, 0.7633], ["Pt", "4c", 0.1395, 0.25, 0.425]], "relaxed_in": "r²SCAN", "starting_structure": "a calculated one from the Alexandria database"}, "ground_state": {"method": "r²SCAN", "program": "dft", "energy_above_hull_meV_per_atom": 35, "magnetic_order": "none"}, "notes_on_the_results": {"notes": ["The free electrons' plasma energy is 3.60 eV (3.6 along a, 3.7 along b and 3.4 along c). The mean ε₁ first rises through zero at 0.62 eV, but with an ε₂ of 53 that is too damped to count as a plasmon. The lowest zero that is sharp, or has little loss, is the plasmon at 11.94 eV.", "The mean ε₂ of the transitions between bands is already over 1 at 0.3 eV, the lowest energy that is looked at, so no onset is given. A clear window, in which it stays under 1 just above the plasmon, is looked for only where the plasmon lies under 5 eV.", "At 633 nm, by axis, ε is 5.1 + 22i along a, −4.3 + 25i along b and 1.4 + 21i along c. Depending on the polarisation, it reflects 52% along a, 60% along b and 53% along c, a contrast of 8 points.", "The absorption of a small sphere of it in water has no strong, clear peak between 0.5 and 5 eV, but rises to 44 μm² per μm³ by 5 eV. The sphere's plasmon needs ε₁ near −3.5 and a small ε₂.", "From 0.52 eV to 1.01 eV, ε₁ is negative for one polarisation and positive for another, and that is the widest of several such stretches. But to count as hyperbolic it has to be larger in size than ε₂ in both, and no such range is 0.05 eV wide. Within that stretch it comes nearest at 0.60 eV, where ε is 9.9 + 56i along a, −4.5 + 54i along b and −8.4 + 49i along c.", "The remaining notes are on the crystal's structure and ground state.", "The crystal lies 35 meV per atom above another structure of this formula, one from Alexandria in space group I4_1/amd."]}, "run_times": {"this_property": ["r²SCAN single point with independent-particle optics (12 atoms, 320 k-points, 160-point k-mesh for the optics, 215 bands, k·p interpolation between the k-points): 1.8 min on 4 vCPUs (AMD EPYC)."]}}